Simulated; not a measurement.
{"formula": "La2IrAgGa", "space_group": "P2_1/m", "property": "plasma frequency and Fermi velocity", "method": {"name": "r²SCAN", "program": "The DFT code and BoltzTraP2 26.3.1", "known_error": "In our tests on 28 metals, its plasma frequencies missed the measured ones by 13% in the median and were mostly too high, most of all in the magnets Fe and FeSn, at 1.7 and 2.6 times the measured."}, "notes": ["BoltzTraP2 interpolated the bands from 1688 irreducible k-points. The sums over the Fermi surface are at 300 K, without spin–orbit coupling. The plasma frequency is Drude's, unscreened. All electrons are taken to have one mean free path λ, which isn't calculated. Correlations that make electrons heavier are left out."], "values": {"plasma_frequency_eV": 2.85, "rms_fermi_velocity_1e5_m_per_s": 3.31, "resistivity_times_mean_free_path_1e-16_ohm_m2": 21.8, "lowest_plasma_frequency_eV": 2.43, "highest_plasma_frequency_eV": 3.21, "resistivity_times_mean_free_path_along_best_axis_1e-16_ohm_m2": 17.4, "resistivity_times_mean_free_path_along_worst_axis_1e-16_ohm_m2": 29.0}, "structure": {"cell": {"a": 7.554, "b": 4.511, "c": 7.782, "beta": 110.62}, "sites": [["La", "2e", 0.1313, 0.25, 0.3479], ["La", "2e", 0.2777, 0.25, 0.9524], ["Ir", "2e", 0.8713, 0.25, 0.8987], ["Ag", "2e", 0.6561, 0.25, 0.3472], ["Ga", "2e", 0.5444, 0.25, 0.6721]], "relaxed_in": "r²SCAN", "starting_structure": "a calculated one from the Alexandria database"}, "ground_state": {"method": "r²SCAN", "program": "dft", "energy_above_hull_meV_per_atom": 75, "magnetic_order": "none"}, "notes_on_the_results": {"notes": ["The plasma frequency is 3.21 eV along b, 2.84 along [10−1] and 2.43 at 2° from [101], with a root mean square of 2.85. On their own k-mesh, these sums have 0.70 states per eV and atom at the Fermi level.", "The resistivity times λ is 17.4 × 10⁻¹⁶ Ω m² along b, 22.0 at 9° from [10−1] and 29.0 at 11° from [101], with a harmonic mean of 21.8."]}, "run_times": {"this_property": ["r²SCAN single point with band energies, 8 runs (10 atoms, 200 k-points): from 12 s (bands at 96 k-points) to 42 s (bands at 844 k-points) on 16 vCPUs (AMD EPYC), summing to 3.5 min.", "BoltzTraP2, band interpolation and Boltzmann transport, 4 runs (10 atoms, 7 bands): from 2 s (96 irreducible k-points) to 14 s (1,688 irreducible k-points) on 4 vCPUs (AMD EPYC), summing to 22 s.", "Together these used 58 vCPU-minutes."]}}